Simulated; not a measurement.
{"formula": "Li3P7", "space_group": "P2_12_12_1", "property": "relaxed structure and formation energy", "method": {"name": "r²SCAN", "program": "dft", "known_error": "On compounds other than oxides and halides in our tests, it missed measured formation enthalpies by 0.06 eV per atom and volumes by 1.6% on average. Its competing phases and elements may have used one too. Put on one zero, their energies agreed within 0.13 meV per atom in nine of ten, but about one magnetic run in fifty ended in another state."}, "notes": ["A learned potential took the relaxation's first steps, and DFT finished it. No distortion of lower symmetry was looked for, except any that an order of spins or orbitals brings, so the crystal may be unstable against one.", "The hull is built from a list of measured and predicted phases of these elements, in the same method. Most of those were relaxed by a learned potential and then loosely by DFT, which in a few left the potential's cell as it was.", "A label such as Li1 counts that element's sites, in the structure's order.", "The formation energy is relative to bcc Li and black P (measured enthalpies usually start from red P or else from white P, which lies higher).", "The gap in r²SCAN is typically 20 to 30% too narrow, by our tests."], "structure": {"cell": {"a": 7.625, "b": 9.831, "c": 10.536}, "sites": [["Li", "4a", 0.0703, 0.0255, 0.0147], ["Li", "4a", 0.0977, 0.801, 0.8093], ["Li", "4a", 0.1508, 0.6929, 0.3161], ["P", "4a", 0.0334, 0.9298, 0.2343], ["P", "4a", 0.0339, 0.9436, 0.566], ["P", "4a", 0.0945, 0.6334, 0.0048], ["P", "4a", 0.1265, 0.2816, 0.0046], ["P", "4a", 0.1366, 0.0483, 0.3882], ["P", "4a", 0.1841, 0.4287, 0.6178], ["P", "4a", 0.218, 0.3747, 0.1805]], "relaxed_in": "r²SCAN", "before_relaxation": {"source": "a calculated one from the Materials Project", "space_group": "P2_12_12_1", "cell": {"a": 7.619, "b": 9.798, "c": 10.487}, "sites": [["Li", "4a", 0.0674, 0.0246, 0.0143], ["Li", "4a", 0.0965, 0.8023, 0.8075], ["Li", "4a", 0.1509, 0.6921, 0.3161], ["P", "4a", 0.0342, 0.9296, 0.2346], ["P", "4a", 0.0347, 0.9427, 0.5666], ["P", "4a", 0.0927, 0.6329, 0.0037], ["P", "4a", 0.1253, 0.2808, 0.0042], ["P", "4a", 0.1377, 0.0477, 0.3889], ["P", "4a", 0.1863, 0.4287, 0.6174], ["P", "4a", 0.2166, 0.3743, 0.1803]]}}, "values": {"formation_energy_eV_per_atom": -0.432, "energy_above_hull_meV_per_atom": 3, "cohesive_energy_eV_per_atom": 3.28, "band_gap_eV": 2.08, "gap_is_direct": false, "least_direct_gap_eV": 2.22, "density_g_per_cm3": 2.0, "volume_Å3_per_atom": 19.74, "magnetic_order": "none", "dimensions_of_bonding": 3, "is_polar": false, "nearest_neighbours_Å": {"P–P": 2.14, "Li–P": 2.51}, "neighbours": {"Li1": "5 P (4 at 2.51 to 2.70 and 1 at 3.08 Å) and 1 Li at 2.95 Å [1 more P at 3.52 Å]", "Li2": "5 P (4 at 2.60 to 2.64 and 1 at 2.96 Å) [LiP₅ square pyramid]", "Li3": "5 P at 2.62 to 2.99 Å and 1 Li at 2.95 Å [3 more P at 3.33 to 3.39 Å]", "P1 and P4": "2 P at 2.14 to 2.18 Å (98 to 100° apart) and 3 Li (2 at 2.51 to 2.64 and 1 at 2.97 to 2.99 Å)", "P2": "3 P (1 at 2.14, 1 at 2.24 and 1 at 2.28 Å) and 2 Li at 2.96 and 3.08 Å", "P3": "3 P (1 at 2.15, 1 at 2.24 and 1 at 2.25 Å) and 1 Li at 2.64 Å", "P5": "3 P (1 at 2.15, 1 at 2.25 and 1 at 2.28 Å) and 2 Li at 2.64 and 2.70 Å", "P6": "2 P at 2.15 and 2.18 Å (99° apart) and 3 Li (1 at 2.57, 1 at 2.60 and 1 at 2.72 Å)", "P7": "3 P at 2.18 Å and 1 Li at 2.61 Å"}, "lowest_mixture_of_other_formulas": [{"formula": "LiP2", "space_group": "P2_1/c", "share_of_atoms": 0.72, "formation_energy_eV_per_atom": -0.474, "structure_is_by_analogy": true}, {"formula": "Li3P11", "space_group": "Cm", "share_of_atoms": 0.28, "formation_energy_eV_per_atom": -0.334, "structure_is_from": "OQMD"}], "energy_above_that_mixture_meV_per_atom": 3}, "notes_on_the_results": {"notes": ["Through its 5 P, Li1 shares edges with 2 Li, and corners with 4 Li (Li–P–Li 92 to 158°). Through its 5 P, Li2 shares an edge with 1 Li, and corners with 2 Li (Li–P–Li 87 to 92°). Through its 5 P, Li3 shares an edge with 1 Li, and corners with 8 Li (Li–P–Li 87 to 169°).", "Learned potentials relaxed some other structures of this formula and put them higher, and DFT didn't calculate them. The nearest is in space group P4_1, and is estimated to lie about 90 meV per atom higher.", "The relaxed crystal is itself among the listed phases, one from the Materials Project, and the Materials Project or the COD lists a sample in its space group.", "No moments survive from a start with parallel spins.", "The band gap is indirect, from Γ to a point near k = (0.35, 0, 0). At their nearest, the two edges' k-points lie 0.29 Å⁻¹ apart. The least direct gap lies at a point near k = (0.04, 0.06, 0.28). Here k is in the reciprocal axes of the conventional cell."]}, "run_times": {"relaxation_and_ground_state": ["The learned potential PET-MAD, first guess at the structure, which DFT may not use (40 atoms): 11 s on 4 vCPUs (AMD EPYC).", "r²SCAN single point, 2 runs (40 atoms): 20 s (54 k-points) and 24 s (3×3×3 k-mesh, spin-polarised) on 16 vCPUs (AMD EPYC).", "r²SCAN relaxation (40 atoms, 3×3×3 k-mesh, 7 steps): 28 s on 16 vCPUs (AMD EPYC).", "r²SCAN single point with band energies, 3 runs (40 atoms, 3×3×3 k-mesh): from 15 s (bands at 7 k-points) to 40 s (bands at 31 k-points) on 16 vCPUs, summing to 92 s.", "Together these used 44 vCPU-minutes."]}}